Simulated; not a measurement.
{"conductor": "NiSi (MnP type)", "space_group": "Pnma", "boundary": "(103) twin boundary", "disorientation_deg": 40, "series": ["The resistance of grain boundaries in NiSi (MnP type): twins by 180° about the boundary's normal", "The resistance of the (103) twin boundary in MnP type conductors"], "method": "Landauer transmission at zero bias between two semi-infinite perfect crystals, from plane-wave PAW DFT in our DFT code, in r²SCAN, PBEsol and LAK (the meta-GGA of Lebeda, Aschebrock and Kümmel), all on one structure. The junction's potential comes from a slab of 230 atoms, with about 15 Å or more of each crystal, k-points that span 57 Å or more, Fermi–Dirac occupations at 300 K and no search for lower electronic states. Each crystal's potential comes from a bulk run of its own. The plane waves fade out smoothly around 480 eV in r²SCAN, 360 eV in PBEsol and 570 eV in LAK. The conductance per area, G, is averaged over the electrons' energies at 300 K, with the atoms at rest, and is summed over 432 inequivalent k-points in r²SCAN, which the program refined. With G₁ and G₂ the perfect crystals' ballistic conductances, the specific resistance is 1/G − (1/G₁ + 1/G₂)/2, a formula that takes the arriving electrons' directions to be randomised. 1 fΩ m² is 10⁻¹⁵ Ω m². In r²SCAN, PBEsol and LAK we left out the program's second self-consistent run, at 300 K and on refined k-points.", "structure_found_by": "The clean boundary is flat, ordered and at 0 K. 4,246 trials on interatomic potentials, ranked by the learned potential PET-MAD, proposed its forms, at the crystal's own composition. r²SCAN relaxed the best in a periodic bicrystal, whose boundaries are about 14 Å apart, and this is the lowest that ended soundly, or the simplest that ties with it. It was then set between two perfect crystals at r²SCAN's lattice, which were held at the offset of that bicrystal's grains, and r²SCAN relaxed the 20 Å between them again, in a slab with about 7 Å or more of each.", "tests": "On 15 ordered grain boundaries in 11 conductors, 25 Å of each crystal in the slab changed the resistance by at most 0.5%. Relaxing a region about 10 Å thicker around each of those boundaries changed its resistance by at most 2%. As a second code, SIESTA with TBtrans repeated 200 of our smaller ordered boundaries in PBEsol, on the same structures and by the same formula. Of those, 95 had a guest, and 183 were drawn at random. It gave no result on 2 more. Our DFT code's whole resistance differed from SIESTA's by a median 1.3%, and by at most 20%.", "lab_check": "We found no usable measurement of the resistance of a boundary or fault in such a compound. On elemental metals' clean boundaries this method missed its lab check, as in earlier studies, since real polycrystals resisted up to several times as much.", "doubts": ["Some of these results are doubtful; see the notes after them."], "results": {"r²SCAN": {"specific_resistance_fOhm_m2": 2.22, "conductance_per_fOhm_m2": 0.25, "perfect_crystal's_ballistic_conductance_per_fOhm_m2": 0.561, "percent_of_channels_reflected": 55.4, "program's_estimate_of_the_k_sum's_error_in_the_conductance_percent": 0.6}, "PBEsol": {"specific_resistance_fOhm_m2": 2.11, "conductance_per_fOhm_m2": 0.2583, "perfect_crystal's_ballistic_conductance_per_fOhm_m2": 0.568, "percent_of_channels_reflected": 54.5, "program's_estimate_of_the_k_sum's_error_in_the_conductance_percent": 0.6}, "LAK": {"specific_resistance_fOhm_m2": 2.26, "conductance_per_fOhm_m2": 0.2469, "perfect_crystal's_ballistic_conductance_per_fOhm_m2": 0.56, "percent_of_channels_reflected": 55.9, "program's_estimate_of_the_k_sum's_error_in_the_conductance_percent": 0.7}}, "range_across_methods_as_percent_of_their_mean": 6.9, "resistivity_that_one_such_boundary_across_a_line_every_10_nm_would_add_uOhm_cm": {"r²SCAN": 22.2, "PBEsol": 21.1, "LAK": 22.6}, "copper_calculated_likewise": {"boundary": "Σ5 (210)[001] symmetric tilt boundary", "specific_resistance_fOhm_m2": {"r²SCAN": 0.142, "PBEsol": 0.14, "LAK": 0.146}, "this_boundary's_over_that": {"r²SCAN": 16, "PBEsol": 15, "LAK": 15}}, "the_boundary": {"about": "In r²SCAN, for the clean boundary in the periodic bicrystal. A bond joins unlike atoms within 2.94 Å. An atom is disturbed if its neighbours lie, as a root mean square, over a tenth of the shortest bond from their places in either grain.", "lattice_constants_A": [5.111, 3.345, 5.569], "energy_J_m2": 0.733, "excess_volume_A3_per_A2": 0.12, "repeat's_area_A2": 54.6, "the_boundary's_plane_is": "a glide plane", "disturbed_atoms_per_nm2": 40.3, "net_bonds_missing_per_nm2": -3.7, "shortest_distances_A": {"bicrystal": {"Ni–Ni": 2.53, "Ni–Si": 2.22, "Si–Si": 2.33}, "bulk": {"Ni–Ni": 2.64, "Ni–Si": 2.26, "Si–Si": 2.65}}}, "its_electrons": {"method": "r²SCAN", "percent_reflected_at_0.15_eV_below_the_Fermi_level_at_it_and_0.15_eV_above": [57, 55, 55], "least_and_most_Bader_charge_e": {"between_the_crystals": {"Si": [0.3, 0.71], "Ni": [-0.82, -0.27]}, "in_the_lower_crystal": {"Si": 0.53, "Ni": -0.52}}}, "structure": {"repeat_in_the_plane_A": [[3.3447, 0.0, 0.0], [0.0, 16.3131, 0.0]], "lower_crystal": {"fills_the_heights_below_A": 3.991, "vectors_A": [[3.3447, 0.0, 0.0], [0.0, 16.3131, 0.0], [0.0, -4.804, 1.7448]], "atoms_A": [["Ni", 0.0, 6.803, 7.171], ["Ni", 1.672, 3.524, 5.399], ["Ni", 1.672, 1.354, 6.911], ["Ni", 0.0, 4.633, 8.683], ["Si", 0.0, 4.829, 4.3], ["Si", 1.672, 5.096, 7.166], ["Si", 1.672, 3.327, 9.782], ["Si", 0.0, 3.061, 6.917]]}, "atoms_between_A": [["Si", 0.0, 4.83, 4.298], ["Si", 1.672, 1.432, 4.551], ["Ni", 1.672, 6.159, 5.164], ["Si", 0.0, 7.868, 5.163], ["Ni", 0.0, 14.246, 5.199], ["Ni", 1.672, 3.53, 5.409], ["Si", 1.672, 9.901, 5.417], ["Ni", 0.0, 11.61, 5.438], ["Si", 0.0, 0.029, 6.049], ["Si", 1.672, 12.937, 6.308], ["Ni", 1.672, 1.367, 6.912], ["Si", 0.0, 3.075, 6.924], ["Ni", 0.0, 9.431, 6.918], ["Ni", 0.0, 6.798, 7.155], ["Si", 1.672, 5.109, 7.174], ["Ni", 1.672, 15.037, 7.148], ["Si", 0.0, 11.508, 7.816], ["Si", 1.672, 8.129, 8.02], ["Ni", 1.672, 12.854, 8.672], ["Si", 0.0, 14.577, 8.671], ["Ni", 0.0, 4.652, 8.712], ["Ni", 1.672, 10.218, 8.886], ["Si", 1.672, 0.308, 8.913], ["Ni", 0.0, 2.032, 8.927], ["Si", 0.0, 6.758, 9.525], ["Si", 1.672, 3.378, 9.82], ["Ni", 1.672, 8.081, 10.354], ["Ni", 0.0, 16.167, 10.428], ["Si", 0.0, 9.655, 10.589], ["Si", 1.672, 11.75, 10.647], ["Ni", 0.0, 13.525, 10.67], ["Ni", 1.672, 5.477, 10.729], ["Si", 0.0, 1.972, 11.272], ["Si", 1.672, 14.825, 11.54], ["Ni", 0.0, 11.412, 12.072], ["Ni", 1.672, 3.276, 12.177], ["Si", 0.0, 5.061, 12.28], ["Ni", 1.672, 0.615, 12.31], ["Si", 1.672, 7.122, 12.405], ["Ni", 1.672, 9.551, 12.507], ["Si", 0.0, 13.421, 13.031], ["Si", 0.0, 0.144, 13.754], ["Si", 0.0, 10.268, 14.012], ["Ni", 1.672, 12.031, 14.008], ["Ni", 1.672, 14.712, 14.025], ["Ni", 0.0, 6.556, 14.139], ["Si", 1.672, 2.111, 14.153], ["Ni", 0.0, 3.875, 14.157], ["Si", 1.672, 8.301, 14.411], ["Si", 1.672, 5.264, 15.133], ["Ni", 0.0, 1.395, 15.658], ["Si", 0.0, 15.278, 15.76], ["Ni", 0.0, 8.771, 15.855], ["Si", 1.672, 13.217, 15.884], ["Ni", 0.0, 11.432, 15.988], ["Ni", 1.672, 3.256, 16.093], ["Si", 0.0, 6.669, 16.624], ["Si", 1.672, 10.128, 16.892], ["Ni", 0.0, 13.633, 17.436], ["Ni", 1.672, 5.369, 17.494], ["Si", 0.0, 3.593, 17.518], ["Si", 1.672, 1.498, 17.576], ["Ni", 1.672, 8.01, 17.737], ["Ni", 0.0, 16.238, 17.811], ["Si", 0.0, 11.535, 18.344], ["Si", 1.672, 14.915, 18.64], ["Ni", 1.672, 10.188, 19.238], ["Si", 0.0, 8.465, 19.252], ["Ni", 0.0, 2.061, 19.279], ["Ni", 1.672, 12.809, 19.452], ["Si", 1.672, 6.42, 19.494], ["Ni", 0.0, 4.698, 19.492], ["Si", 0.0, 16.285, 20.145], ["Si", 1.672, 3.352, 20.349], ["Ni", 0.0, 6.881, 21.017], ["Si", 0.0, 13.265, 20.99], ["Ni", 1.672, 14.955, 21.009], ["Ni", 1.672, 1.275, 21.247], ["Si", 1.672, 11.231, 21.24], ["Ni", 0.0, 9.523, 21.253], ["Si", 0.0, 4.78, 21.857], ["Si", 1.672, 8.186, 22.116], ["Ni", 1.672, 3.454, 22.727], ["Si", 0.0, 1.745, 22.748], ["Ni", 0.0, 11.687, 22.756], ["Ni", 1.672, 6.089, 22.966], ["Si", 1.672, 16.025, 23.002], ["Ni", 0.0, 14.316, 23.001], ["Si", 0.0, 9.589, 23.614], ["Si", 1.672, 12.987, 23.867]], "upper_crystal": {"fills_the_heights_above_A": 24.174, "vectors_A": [[-3.3447, 0.0, 0.0], [0.0, -16.3131, 0.0], [0.0, 4.804, 1.7448]], "atoms_A": [["Ni", 3.345, 9.511, 21.253], ["Ni", 1.672, 12.789, 19.482], ["Ni", 1.672, 14.959, 20.994], ["Ni", 3.345, 11.68, 22.765], ["Si", 3.345, 11.484, 18.382], ["Si", 1.672, 11.217, 21.248], ["Si", 1.672, 12.986, 23.865], ["Si", 3.345, 13.252, 20.999]]}}, "notes_on_the_results": {"doubts": ["Few or none of the search's random starts led straight to this form, so a lower one may well exist."]}, "run_times": ["r²SCAN relaxation between two leads, in our DFT code (154 atoms): 128 s on 32 vCPUs (AMD EPYC).", "r²SCAN transmission in our DFT code (230 atoms): 166 s on one H100.", "PBEsol transmission in our DFT code (230 atoms): 132 s on one H100.", "LAK transmission in our DFT code (230 atoms): 184 s on one H100."]}